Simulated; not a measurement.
{"formula": "Sr3Al2Si2", "space_group": "Immm", "property": "Bader charges", "method": {"name": "r²SCAN, with Bader's analysis of the density", "program": "our DFT code", "known_error": "In our tests on over 100 crystals, our DFT code's and VASP's mean charges of an element differed by 0.01 e in the median, and by about 0.3 e at most, in perchlorates, where our DFT code's match a calculation with all the electrons."}, "notes": ["A Bader charge is not an oxidation state: in a salt it's usually smaller, and in an alloy it also counts how the atoms share the space.", "Our own script averages the atoms' charges, and gives any maximum of the density on a bond between two like atoms of a non-metal or metalloid to those atoms.", "Electrons between the atoms, as in an electride, count as an atom's unless the density has a maximum there."], "values": {"mean_charges_e": {"Sr": 1.33, "Al": 0.4, "Si": -2.39}, "mean_basin_volumes_Å3": {"Sr": 21.7, "Al": 20.9, "Si": 44.4}}, "structure": {"cell": {"a": 4.206, "b": 4.854, "c": 19.182}, "sites": [["Sr", "2a", 0, 0, 0], ["Sr", "4j", 0.5, 0, 0.1849], ["Al", "4i", 0, 0, 0.4332], ["Si", "4j", 0.5, 0, 0.3612]], "relaxed_in": "r²SCAN", "starting_structure": "a measured one from the Crystallography Open Database"}, "ground_state": {"method": "r²SCAN", "program": "our DFT code", "energy_above_hull_meV_per_atom": 0, "magnetic_order": "none"}, "run_times": {"this_property": ["Our DFT code, r²SCAN single point with Bader charges (7 atoms, 480 k-points): 9 s on 4 vCPUs (AMD EPYC)."]}}